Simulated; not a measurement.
{"formula": "La3Zn3Ge2SbO14", "space_group": "P321", "property": "electric field gradients and quadrupole couplings", "method": {"name": "r²SCAN", "program": "dft", "known_error": "In our tests on 74 crystals, 83 quadrupole couplings of various elements lay typically 10% from the measured ones, and within 25% four times in five, though small ones can be far off."}, "notes": ["The gradients are for atoms at rest. Vzz is the tensor's principal value of largest size. A coupling is the size of eQVzz/h, for the isotope's tabulated quadrupole moment Q (Stone, IAEA, INDC(NDS)-0833, 2021). A site's number counts its element's sites in the structure's order.", "Spin–orbit coupling is left out, which can move the gradients at and beside Sb. In our tests it moved some heavy elements' by next to nothing, and Bi's in Bi₂Se₃ by over half.", "The remaining notes are on the crystal's structure and ground state.", "The gap in r²SCAN is typically 20 to 30% too narrow, by our tests."], "structure": {"cell": {"a": 8.328, "c": 5.238}, "sites": [["La", "3e", 0.4214, 0, 0], ["Zn", "3f", 0.7633, 0, 0.5], ["Ge", "2d", "1/3", "2/3", 0.5501], ["Sb", "1a", 0, 0, 0], ["O", "2d", "1/3", "2/3", 0.2169], ["O", "6g", 0.0837, 0.2238, 0.2192], ["O", "6g", 0.1516, 0.681, 0.6993]], "relaxed_in": "r²SCAN", "starting_structure": "a calculated one from the Materials Project"}, "values": {"sites": {"La": {"Vzz_1e21_V_per_m2": -14.0, "asymmetry": 0.4, "isotope": "139La", "quadrupole_coupling_size_MHz": 69.8, "highest_NQR_line_MHz": 14.7}, "Zn": {"Vzz_1e21_V_per_m2": -6.96, "asymmetry": 0.23, "isotope": "67Zn", "quadrupole_coupling_size_MHz": 20.5, "highest_NQR_line_MHz": 6.1}, "Ge": {"Vzz_1e21_V_per_m2": -4.24, "asymmetry": 0.0, "isotope": "73Ge", "quadrupole_coupling_size_MHz": 20.1, "highest_NQR_line_MHz": 3.35}, "Sb": {"Vzz_1e21_V_per_m2": -1.53, "asymmetry": 0.0, "Vzz_axis": "along c", "isotope": "121Sb", "quadrupole_coupling_size_MHz": 20.1, "highest_NQR_line_MHz": 6.03}, "O1": {"Vzz_1e21_V_per_m2": 9.04, "asymmetry": 0.0, "isotope": "17O", "quadrupole_coupling_size_MHz": 5.6, "highest_NQR_line_MHz": 1.68}, "O2": {"Vzz_1e21_V_per_m2": 6.76, "asymmetry": 0.76, "isotope": "17O", "quadrupole_coupling_size_MHz": 4.19, "highest_NQR_line_MHz": 1.15}, "O3": {"Vzz_1e21_V_per_m2": 6.75, "asymmetry": 0.36, "isotope": "17O", "quadrupole_coupling_size_MHz": 4.18, "highest_NQR_line_MHz": 1.22}}}, "ground_state": {"method": "r²SCAN", "program": "dft", "energy_above_hull_meV_per_atom": 3, "magnetic_order": "none"}, "notes_on_the_results": {"notes": ["By Löwdin's projections, Sb's p orbital along the axis of Vzz holds 0.62 electrons, and the two across it 0.59 each on average. These counts move charge from anions to cations, so they compare only between sites with like neighbours, and to about 0.03 electron. In our tests an imbalance of under 0.2 electron followed the gradient poorly."]}, "run_times": {"this_property": ["r²SCAN single point with electric field gradients (23 atoms, 175 k-points): 34 s on 4 vCPUs (AMD EPYC).", "r²SCAN single point (23 atoms, 175 k-points): 45 s on 4 vCPUs (AMD EPYC).", "Together these used 5.3 vCPU-minutes."]}}